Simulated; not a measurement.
{"formula": "TlCdGaF6", "space_group": "Imma", "property": "refractive index and optical absorption", "method": {"name": "r²SCAN by independent particles, moved to HSE06's gap, without excitons, local fields, phonons or spin–orbit coupling", "program": "dft", "known_error": "In our tests on 54 crystals with direct gaps over 1.2 eV, it missed the refractive index measured below the gap by 3% on average, while Abbe numbers were about a quarter too high, and absorption near the edge was often only half the measured."}, "notes": ["If p, d or f levels of Tl form a band edge, spin–orbit coupling mixes them, which can brighten a weak or forbidden transition, though not one that parity forbids, and can shrink the spread between polarisations.", "The onsets rest on HSE06's gap, which is too narrow in such halides, and leave out excitons, which lower a real edge and so take back part of that error. In our tests on five, that gap lay from 1.5 eV under the measured edge of absorption to 0.3 above it.", "In our tests on five halides of Tl or Pb, HSE06's gap with the coupling was 0.4 to 1.0 eV narrower than the measured one.", "Coordinates of k are in the reciprocal axes of the conventional cell.", "The remaining notes are on the crystal's structure and ground state.", "Without spin–orbit coupling, the gap in r²SCAN of a halide of Tl or Pb is typically about 10% too narrow."], "caution": "Some of these results are doubtful; see the notes after them.", "structure": {"cell": {"a": 7.425, "b": 7.407, "c": 10.043}, "sites": [["Tl", "4e", 0, 0.25, 0.6497], ["Cd", "4c", 0.25, 0.25, 0.25], ["Ga", "4a", 0, 0, 0], ["F", "4e", 0, 0.25, 0.0381], ["F", "4e", 0, 0.25, 0.3581], ["F", "16j", 0.1779, 0.0168, 0.8684]], "relaxed_in": "r²SCAN", "starting_structure": "a calculated one from the Alexandria database"}, "values": {"refractive_index_at_long_wavelengths": 1.62, "electronic_permittivity": 2.61, "refractive_index_at_589_nm": 1.64, "refractive_index_at_589_nm_by_polarisation": {"along a": 1.64, "along b": 1.63, "along c": 1.64}, "birefringence_at_long_wavelengths": 0.003, "birefringence_at_589_nm": 0.003, "abbe_number": 44, "onset_of_direct_absorption_at_1_per_μm_eV": 5.95, "onset_above_band_gap_eV": 0.26, "onset_of_direct_absorption_at_10_per_μm_eV": 6.02, "direct_absorption_at_589_nm_per_μm": 0, "efficiency_of_an_ideal_solar_cell_0.5_μm_thick_by_direct_absorption_percent": 0.0}, "ground_state": {"method": "r²SCAN", "program": "dft", "energy_above_hull_meV_per_atom": 27, "magnetic_order": "none"}, "notes_on_the_results": {"notes": ["Every transition is moved up by 0.84 eV, which makes the least direct gap 5.76 eV, as in HSE06. The band gap in HSE06 is 5.68 eV, and without phonons nothing is absorbed between the two.", "The transition across r²SCAN's least direct gap, at the zone-boundary point k = (0, 0.5, 0.5), is forbidden or nearly so: its Kane energy 2|p|²/m is under 0.01 eV. The first transition at that point whose mean Kane energy is 1 eV or more lies 0.24 eV higher.", "Some polarisation reaches 1 per μm at 5.93 eV, and at 6.04 eV all of them do, a spread of 0.12 eV. By axis, it is first reached at 6.04 eV along a, 5.93 eV along b and 5.94 eV along c.", "Up to 13 eV, the mean ε₂, smoothed by 0.1 eV, has peaks of 1.7 at 6.3 eV, 3.7 at 7.7 eV, 3.2 at 9.0 eV and 1.5 at 11.2 eV.", "Spin–orbit coupling, which is left out, narrows the least direct gap by 0.08 eV, and may move the onsets by as much."]}, "run_times": {"this_property": ["HSE06 single point with band energies (18 atoms, 3×3×3 k-mesh, bands at 6 k-points): 55 s on 16 vCPUs (Intel Xeon).", "r²SCAN single point with independent-particle optics (18 atoms, 4×4×4 k-mesh, 146 bands, k·p interpolation between the k-points): 2.1 min on 4 vCPUs (Intel Xeon).", "r²SCAN single point with independent-particle optics (18 atoms, 4×4×4 k-mesh, 1 k-point for the optics, 36 empty bands): 53 s on 4 vCPUs (Intel Xeon).", "Together these used 27 vCPU-minutes."]}}